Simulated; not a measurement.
{"formula": "Cd4TeSe3", "space_group": "P-43m", "property": "Seebeck coefficient against doping and temperature", "of": {"carriers": "electrons"}, "method": {"name": "Boltzmann equation at a constant relaxation time, on r²SCAN's bands with spin–orbit coupling and without rVV10", "program": "The DFT code and BoltzTraP2 26.3.1", "known_error": "In our tests on 18 doped crystals with gaps under 1 eV in r²SCAN, it missed 76 measured coefficients by 24 μV/K in the median, and nine in ten by under 100."}, "notes": ["BoltzTraP2 interpolated the bands from 67 k-points that symmetry leaves distinct, and misses further points near the edges by about 1 meV.", "Each mass is that of one parabolic band with as many electrons and the same conductivity or Seebeck coefficient. Those are of the electrons alone, and count the undoped crystal's own among them.", "While one sign of carrier conducts, the coefficient depends on how the relaxation time changes with energy, and not on its length. The second set of values has scattering in proportion to the density of states, which in doped crystals missed measurements by more, nearly always falling short, and sometimes had the wrong sign.", "The highest power factor is sought among the dopings of 10¹⁷ to 10²¹ per cm³ that give the coefficient the carriers' own sign, and leave the Fermi level within 0.5 eV of the gap.", "Doping only moves the Fermi level in the static crystal's bands, which is crude at 10²¹ per cm³. Phonon drag and polarons are left out, and whether the crystal can be so doped or so heated isn't calculated.", "The remaining notes are on the crystal's structure and ground state.", "Without spin–orbit coupling, a narrow gap in r²SCAN+rVV10 of a compound of Sb, Te, Hg or Tl can be too wide as well as too narrow.", "With spin–orbit coupling a gap in r²SCAN+rVV10 is usually too narrow, so it needn't be nearer the real one than the gap without."], "caution": "Some of these results are doubtful; see the notes after them.", "values": {"net_doping_per_cm3": [1e+18, 1e+19, 1e+20, 1e+21], "seebeck_coefficient_microvolt_per_K": {"300 K": [-197, -65, null, null], "600 K": [-288, -123, null, null], "900 K": [-342, -169, null, null]}, "seebeck_coefficient_with_scattering_by_density_of_states_microvolt_per_K": {"300 K": [-146, -30, null, null], "600 K": [-226, -68, null, null], "900 K": [-277, -104, null, null]}, "conductivity_over_relaxation_time_1e18_per_ohm_m_s": {"300 K": [0.27, 2.3, null, null], "600 K": [0.24, 2.1, null, null], "900 K": [0.22, 2.0, null, null]}, "undoped_seebeck_coefficient_microvolt_per_K": {"600 K": -512, "900 K": -339}, "undoped_seebeck_coefficient_with_scattering_by_density_of_states_microvolt_per_K": {"600 K": -670, "900 K": -440}, "undoped_conductivity_over_relaxation_time_1e18_per_ohm_m_s": {"600 K": 0.0014, "900 K": 0.036}, "undoped_carriers_of_each_sign_per_cm3": {"600 K": 5000000000000000.0, "900 K": 1.4e+17}, "fermi_level_above_the_conduction_band_bottom_eV": {"300 K": [0.02, 0.16, null, null], "600 K": [-0.04, 0.14, null, null], "900 K": [-0.11, 0.1, null, null]}, "conductivity_mass_in_electron_masses": {"300 K": [0.1, 0.12, null, null], "600 K": [0.12, 0.13, null, null], "900 K": [0.13, 0.14, null, null]}, "seebeck_mass_in_electron_masses": {"300 K": [0.094, 0.1, null, null], "600 K": [0.1, 0.11, null, null], "900 K": [0.11, 0.11, null, null]}, "highest_power_factor_over_relaxation_time_1e10_W_per_m_K2_s": {"300 K": 1.2, "600 K": 3.2, "900 K": 5.9}, "doping_at_that_power_factor_per_cm3": {"300 K": 2e+18, "600 K": 8e+18, "900 K": 2e+19}, "seebeck_coefficient_at_that_power_factor_microvolt_per_K": {"300 K": -136, "600 K": -134, "900 K": -131}, "gap_of_these_bands_eV": 0.82}, "structure": {"cell": {"a": 6.206}, "sites": [["Cd", "4e", 0.2589, 0.2589, 0.2589], ["Te", "1a", 0, 0, 0], ["Se", "3c", 0, 0.5, 0.5]], "relaxed_in": "r²SCAN+rVV10", "starting_structure": "an ordered model of a disordered alloy, made by putting other elements into a structure from the Materials Project or the Crystallography Open Database and relaxing it with the learned potential PET-OMat"}, "ground_state": {"method": "r²SCAN+rVV10", "program": "dft", "energy_above_hull_meV_per_atom": 11, "magnetic_order": "none"}, "notes_on_the_results": {"notes": ["The bands have a gap of 0.82 eV, against a gap of 0.98 eV without spin–orbit coupling.", "Within 0.3 eV of their bottom, the conduction bands have minima at Γ (one valley).", "The undoped values hang on the gap, and the coefficient above all on the assumption that electrons and holes have the same relaxation time. At 600 K they hold only for a perfect crystal, since a real one's defects can outnumber so few carriers. At 300 K the gap is too wide for the sums to give them.", "A null Seebeck coefficient at one doping is where the Fermi level would lie over 0.5 eV beyond the gap, which wasn't calculated."]}, "run_times": {"this_property": ["r²SCAN single point, 2 runs (8 atoms): 8 s (54 k-points) and 12 s (256 k-points) on 4 vCPUs (AMD EPYC).", "r²SCAN single point with band energies, 2 runs (8 atoms, 5×5×5 k-mesh): 9 s (bands at 2 k-points) and 17 s (bands at 36 k-points) on 4 vCPUs (AMD EPYC).", "r²SCAN+SOC single point with band energies, 4 runs (8 atoms, 5×5×5 k-mesh): from 12 s (bands at 8 k-points) to 23 s (bands at 44 k-points) on 16 vCPUs (AMD EPYC), summing to 69 s.", "BoltzTraP2, band interpolation and Boltzmann transport (8 atoms, 14 bands, 67 irreducible k-points): 9 s on 4 vCPUs (AMD EPYC).", "BoltzTraP2, band interpolation and search for valleys (8 atoms, 14 bands, 67 irreducible k-points): 6 s on 4 vCPUs (AMD EPYC).", "Together these used 22 vCPU-minutes."]}}